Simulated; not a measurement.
{"series": "Core levels after a step on amorphous InGaZnO₄ with 6.9 OH per nm²: first AlL₃ binds at O–H and loses L as HL; and in this step H₂O replaces the grafted group's L with OH, releasing HL", "what_changes": "the ligand L", "about": "These values are gathered from the members' own records, and the series may have further members that aren't given here. A pair of members is compared in the methods that have both. The methods disagree on it if two put it in opposite orders, each by more than any stated margin, and it's otherwise too close to tell if one is within that margin. Signs are counted likewise. A percentage is null where the mean size is within the margin. Agreement between methods doesn't show that they're right.", "quantities": [{"quantity": "Al 2p3/2 binding energy from the clean face's vacuum level, in eV", "methods_and_checks": ["Plane-wave PAW DFT in VASP 6.6.1, as the difference of total energies with and without a core hole, corrected on a surface for the hole's periodic images. Each functional takes the same structure, which r²SCAN+rVV10 in our DFT code relaxed, mostly from a learned potential's proposal. Each element's binding energies are tied to one measured line, so the functionals' agreement on their size shows little, and it's their changes between members that test them. The runs have a frozen core, and on our test molecules r²SCAN's 2p shifts of Al, Si, P and S were on average 6 to 7% larger than all-electron PySCF's, by up to 0.6 eV, and some metals' were off by as large a share or more. A small shift whose initial- and final-state parts nearly cancel can be off by a larger one. A member with unlike atoms of an element gives the sort that its note names. Unless the quantity names an element, that atom can be of another element from one member to the next, as the one that binds comes first. Outside metals each face has its own zero, its vacuum level, so a change of binding energy between faces includes that of their potentials, and spectra wouldn't show it as it stands. Members can differ in their site and coverage, and their own records have the known errors."], "members": [{"member": "Cl", "note": "2p3/2 of Al in AlClHO, bonded to O and Cl, and to 2 O of the surface; its sort is unchecked against measurements", "r²SCAN": 78.57, "HSE06": 78.54, "PBEsol": 78.36}, {"member": "Et", "note": "2p3/2 of Al in C2H6AlO, bonded to O and C, and to 2 O of the surface; its sort is unchecked against measurements", "r²SCAN": 77.81, "HSE06": 77.78, "PBEsol": 77.68}, {"member": "Me", "note": "2p3/2 of Al in CH4AlO, bonded to O and C, and to 2 O of the surface; its own record has a doubt; its sort is unchecked against measurements", "r²SCAN": 77.91, "HSE06": 77.87, "PBEsol": 77.77}], "agreement": {"margin": 0.1, "all methods": {"on_each_member's_sign": {"agree": 3, "disagree": 0}, "on_each_pair's_order": {"agree": 2, "disagree": 0, "too_close_to_tell": 1}}, "HSE06 against r²SCAN": {"on_each_member's_sign": {"agree": 3, "disagree": 0}, "on_each_pair's_order": {"agree": 2, "disagree": 0, "too_close_to_tell": 1}, "mean_difference": -0.0333, "mean_absolute_difference_as_percent_of_the_mean_size": 0.0, "mean_absolute_difference_in_changes_between_members_as_percent_of_their_mean_size": 1.3}, "PBEsol against r²SCAN": {"on_each_member's_sign": {"agree": 3, "disagree": 0}, "on_each_pair's_order": {"agree": 2, "disagree": 0, "too_close_to_tell": 1}, "mean_difference": -0.16, "mean_absolute_difference_as_percent_of_the_mean_size": 0.2, "mean_absolute_difference_in_changes_between_members_as_percent_of_their_mean_size": 10.5}}}, {"quantity": "O 1s binding energy from the clean face's vacuum level, in eV", "methods_and_checks": ["Plane-wave PAW DFT in VASP 6.6.1, as the difference of total energies with and without a core hole, corrected on a surface for the hole's periodic images. Each functional takes the same structure, which r²SCAN+rVV10 in our DFT code relaxed, mostly from a learned potential's proposal. Each element's binding energies are tied to one measured line, so the functionals' agreement on their size shows little, and it's their changes between members that test them. The runs have a frozen core, and on our test molecules r²SCAN's 2p shifts of Al, Si, P and S were on average 6 to 7% larger than all-electron PySCF's, by up to 0.6 eV, and some metals' were off by as large a share or more. A small shift whose initial- and final-state parts nearly cancel can be off by a larger one. A member with unlike atoms of an element gives the sort that its note names. Unless the quantity names an element, that atom can be of another element from one member to the next, as the one that binds comes first. Outside metals each face has its own zero, its vacuum level, so a change of binding energy between faces includes that of their potentials, and spectra wouldn't show it as it stands. Members can differ in their site and coverage, and their own records have the known errors."], "members": [{"member": "Cl", "note": "1s of O in AlClHO, bonded to H and Al, and to Zn of the surface; its sort is unchecked against measurements", "r²SCAN": 536.67, "HSE06": 536.65, "PBEsol": 536.62}, {"member": "Et", "note": "1s of O in C2H6AlO, bonded to H and Al; its sort is unchecked against measurements", "r²SCAN": 535.66, "HSE06": 535.63, "PBEsol": 535.64}, {"member": "Me", "note": "1s of O in CH4AlO, bonded to H and Al; its own record has a doubt; its sort is unchecked against measurements", "r²SCAN": 535.64, "HSE06": 535.61, "PBEsol": 535.63}], "agreement": {"margin": 0.1, "all methods": {"on_each_member's_sign": {"agree": 3, "disagree": 0}, "on_each_pair's_order": {"agree": 2, "disagree": 0, "too_close_to_tell": 1}}, "HSE06 against r²SCAN": {"on_each_member's_sign": {"agree": 3, "disagree": 0}, "on_each_pair's_order": {"agree": 2, "disagree": 0, "too_close_to_tell": 1}, "mean_difference": -0.0267, "mean_absolute_difference_as_percent_of_the_mean_size": 0.0, "mean_absolute_difference_in_changes_between_members_as_percent_of_their_mean_size": 1.0}, "PBEsol against r²SCAN": {"on_each_member's_sign": {"agree": 3, "disagree": 0}, "on_each_pair's_order": {"agree": 2, "disagree": 0, "too_close_to_tell": 1}, "mean_difference": -0.0267, "mean_absolute_difference_as_percent_of_the_mean_size": 0.0, "mean_absolute_difference_in_changes_between_members_as_percent_of_their_mean_size": 3.9}}}, {"quantity": "shift from the substrate's own line, of a surface atom that the species has changed, in eV", "methods_and_checks": ["Plane-wave PAW DFT in VASP 6.6.1, as the difference of total energies with and without a core hole, corrected on a surface for the hole's periodic images. Each functional takes the same structure, which r²SCAN+rVV10 in our DFT code relaxed, mostly from a learned potential's proposal. Each element's binding energies are tied to one measured line, so the functionals' agreement on their size shows little, and it's their changes between members that test them. The runs have a frozen core, and on our test molecules r²SCAN's 2p shifts of Al, Si, P and S were on average 6 to 7% larger than all-electron PySCF's, by up to 0.6 eV, and some metals' were off by as large a share or more. A small shift whose initial- and final-state parts nearly cancel can be off by a larger one. A member with unlike atoms of an element gives the sort that its note names. Unless the quantity names an element, that atom can be of another element from one member to the next, as the one that binds comes first. Outside metals each face has its own zero, its vacuum level, so a change of binding energy between faces includes that of their potentials, and spectra wouldn't show it as it stands. Members can differ in their site and coverage, and their own records have the known errors."], "members": [{"member": "Cl", "note": "1s of surface O bonded to 2 Zn, and to Al of the species; its sort is unchecked against measurements", "r²SCAN": 0.24, "HSE06": 0.2, "PBEsol": 0.26}, {"member": "Et", "note": "1s of surface O bonded to Ga and In, and to Al of the species; its sort is unchecked against measurements", "r²SCAN": 0.82, "HSE06": 0.84, "PBEsol": 0.79}, {"member": "Me", "note": "1s of surface O bonded to Ga and In, and to Al of the species; its own record has a doubt; its sort is unchecked against measurements", "r²SCAN": 0.83, "HSE06": 0.85, "PBEsol": 0.8}], "agreement": {"margin": 0.1, "all methods": {"on_each_member's_sign": {"agree": 3, "disagree": 0}, "on_each_pair's_order": {"agree": 2, "disagree": 0, "too_close_to_tell": 1}}, "HSE06 against r²SCAN": {"on_each_member's_sign": {"agree": 3, "disagree": 0}, "on_each_pair's_order": {"agree": 2, "disagree": 0, "too_close_to_tell": 1}, "mean_difference": 0.0, "mean_absolute_difference_as_percent_of_the_mean_size": 4.2, "mean_absolute_difference_in_changes_between_members_as_percent_of_their_mean_size": 10.2}, "PBEsol against r²SCAN": {"on_each_member's_sign": {"agree": 3, "disagree": 0}, "on_each_pair's_order": {"agree": 2, "disagree": 0, "too_close_to_tell": 1}, "mean_difference": -0.0133, "mean_absolute_difference_as_percent_of_the_mean_size": 4.2, "mean_absolute_difference_in_changes_between_members_as_percent_of_their_mean_size": 8.5}}}, {"quantity": "C 1s binding energy from the clean face's vacuum level, in eV", "methods_and_checks": ["Plane-wave PAW DFT in VASP 6.6.1, as the difference of total energies with and without a core hole, corrected on a surface for the hole's periodic images. Each functional takes the same structure, which r²SCAN+rVV10 in our DFT code relaxed, mostly from a learned potential's proposal. Each element's binding energies are tied to one measured line, so the functionals' agreement on their size shows little, and it's their changes between members that test them. The runs have a frozen core, and on our test molecules r²SCAN's 2p shifts of Al, Si, P and S were on average 6 to 7% larger than all-electron PySCF's, by up to 0.6 eV, and some metals' were off by as large a share or more. A small shift whose initial- and final-state parts nearly cancel can be off by a larger one. A member with unlike atoms of an element gives the sort that its note names. Unless the quantity names an element, that atom can be of another element from one member to the next, as the one that binds comes first. Outside metals each face has its own zero, its vacuum level, so a change of binding energy between faces includes that of their potentials, and spectra wouldn't show it as it stands. Members can differ in their site and coverage, and their own records have the known errors."], "members": [{"member": "Et", "note": "1s of C in C2H6AlO, bonded to 2 H, C and Al; its sort is unchecked against measurements", "r²SCAN": 287.82, "HSE06": 287.89, "PBEsol": 287.96}, {"member": "Me", "note": "1s of C in CH4AlO, bonded to 3 H and Al; its own record has a doubt; its sort is unchecked against measurements", "r²SCAN": 287.8, "HSE06": 287.86, "PBEsol": 287.9}], "agreement": {"margin": 0.1, "all methods": {"on_each_member's_sign": {"agree": 2, "disagree": 0}, "on_each_pair's_order": {"agree": 0, "disagree": 0, "too_close_to_tell": 1}}, "HSE06 against r²SCAN": {"on_each_member's_sign": {"agree": 2, "disagree": 0}, "on_each_pair's_order": {"agree": 0, "disagree": 0, "too_close_to_tell": 1}, "mean_difference": 0.065, "mean_absolute_difference_as_percent_of_the_mean_size": 0.0, "mean_absolute_difference_in_changes_between_members_as_percent_of_their_mean_size": null}, "PBEsol against r²SCAN": {"on_each_member's_sign": {"agree": 2, "disagree": 0}, "on_each_pair's_order": {"agree": 0, "disagree": 0, "too_close_to_tell": 1}, "mean_difference": 0.12, "mean_absolute_difference_as_percent_of_the_mean_size": 0.0, "mean_absolute_difference_in_changes_between_members_as_percent_of_their_mean_size": null}}}]}